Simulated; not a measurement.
{"formula": "YRu3B2", "space_group": "P6/mmm", "property": "Bader charges", "method": {"name": "r²SCAN, with Bader's analysis of the density", "program": "our DFT code", "known_error": "In our tests on over 100 crystals, our DFT code's and VASP's mean charges of an element differed by 0.01 e in the median, and by about 0.3 e at most, in perchlorates, where our DFT code's match a calculation with all the electrons."}, "notes": ["A Bader charge is not an oxidation state: in a salt it's usually smaller, and in an alloy it also counts how the atoms share the space.", "Our own script averages the atoms' charges, and gives any maximum of the density on a bond between two like atoms of a non-metal or metalloid to those atoms.", "Electrons between the atoms, as in an electride, count as an atom's unless the density has a maximum there."], "structure": {"cell": {"a": 5.48, "c": 3.015}, "sites": [["Y", "1a", 0, 0, 0], ["Ru", "3g", 0.5, 0, 0.5], ["B", "2c", "1/3", "2/3", 0]], "relaxed_in": "r²SCAN", "starting_structure": "a measured one from the Crystallography Open Database"}, "values": {"mean_charges_e": {"Y": 1.68, "Ru": -0.36, "B": -0.3}, "mean_basin_volumes_Å3": {"Y": 14.0, "Ru": 16.1, "B": 8.0}}, "ground_state": {"method": "r²SCAN", "program": "our DFT code", "energy_above_hull_meV_per_atom": 9, "magnetic_order": "none"}, "run_times": {"this_property": ["Our DFT code, r²SCAN single point with Bader charges (6 atoms, 1,296 k-points): 17 s on 4 vCPUs (AMD EPYC)."]}}